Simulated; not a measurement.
{"step": "CH3NC(CH3)O* → CH3C(O)NCH2* + H*", "face": "Ir(111)", "about": "Part of a network of reactions for the thermal atomic layer deposition of Ir on itself. The slab was cut from the crystal at rev-vdW-DF2's lattice (a = 3.859 Å), and is 11.1 Å thick, with its lowest 67% of atoms held. In rev-vdW-DF2's tests of this slab with Cl, CO and an adatom, a finer k-mesh than the energies' moved an energy of adsorption by up to 0.02 eV (1.0%), a wider cell (where the site was the same) by 0.05 eV (2.3%), and more held layers by 0.06 eV (2.9%), where the percentages are of those energies' mean size.", "method": "Plane-wave PAW DFT in our DFT code. rev-vdW-DF2 made the structures and vibrations, from starts that learned potentials proposed, and r²SCAN+rVV10, optB88-vdW and RPBE are single points on those structures. optB88-vdW is close kin to rev-vdW-DF2, so their agreement shows little, and RPBE has no dispersion, so it binds large fragments too weakly. A star marks what is adsorbed. Each fragment is alone in its cell on a clean face, where a film that grows is crowded and rough. Energies are electronic, with no zero-point energy unless they say so. The slab is Ir96, with its lowest 64 atoms held, in a cell of 1.03 nm² by 30 Å, with a dipole correction. Its k-mesh is 2×2 shifted for structures and 3×3 shifted for energies, which are extrapolated from a Gaussian smearing of 0.2 eV. Each energy had a search for lower electronic states. rev-vdW-DF2's also tested for a magnet, and the other methods have spin only where it found one. Wavenumbers are with the slab held still, so by the reduced mass the stretch of a bond to one of its atoms is too low, by up to about half where that atom is much the lighter. Reactants and products are each at their lowest found, and apart, from runs that aren't among those timed here. Atoms count as bonded within 1.22 times the sum of their covalent radii plus 0.1 Å, and hollows of different stacking aren't told apart.", "search": "The learned potential PET-MAD began 18 scans and 40 guesses with the bonds half made, and refined the lowest, which it also tried at 24 other places. Another learned potential climbed from 32 copies of the lowest tops. DFT tried 3 of the lowest paths, and a lower one may exist. Moves between sites and conformers are taken to be faster than the step. One calculator jumped between all these structures, which is the likely cause of any warning on its trajectory's energy.", "known_errors": ["Against 15 barriers of small molecules on Ru, Rh, Ir and NiAl, derived from measurements (three are those of functionals that match molecular beams, one of them RPBE), the mean absolute error was 0.41 eV (46% of the mean size) in rev-vdW-DF2, 0.50 (55%) in r²SCAN+rVV10, 0.35 (39%) in optB88-vdW and 0.16 (18%) in RPBE. On average rev-vdW-DF2 put the 7 from the gas 0.56 eV (77%) too low, the 5 splittings on the surface 0.29 eV (31%) too low and the 3 recombinations 0.28 eV (22%) too high. In rev-vdW-DF2, 29 differences between them of over 0.2 eV (0.87 on average) were 58% off, and 86% had the right sign. So rev-vdW-DF2 missed our pass mark (0.2 eV and 25%, with differences under 50% off and 85% right in sign). RPBE met it. Trends between faces are barely tested. No measured case had a halogen, a precursor or a large ligand, or was on Mo or a silicide.", "A random 162 steps were searched again on PET-MAD alone, about three times as hard and from another seed. In rev-vdW-DF2 its top was over 0.1 eV lower (about 14% of a typical barrier) in 24, and that much higher in 11. Only 10 of the lower ones were converged saddles that lead to the products, and those were at most 0.5 eV lower.", "As a test of the program alone, VASP made r²SCAN+rVV10 single points on the same structures for 1099 steps of smaller fragments without spin. Its barriers differed from our DFT code's by a mean 0.004 eV (0.6% of their mean size), and by at most 0.03."], "outcome": "The top is a saddle that was converged on DFT's forces, with a negative curvature along its mode. DFT relaxations from its two sides gave the structures before and after it. Those could stop at 0.05 eV/Å, so either may be a shelf and no true minimum.", "top_above_the_reactants_eV": {"rev-vdW-DF2": 0.83, "r²SCAN+rVV10": 0.8, "optB88-vdW": 0.94, "RPBE": 1.03, "range": "0.23 eV, 26% of their mean size (0.14 eV without RPBE)"}, "reaction_energy_eV": {"rev-vdW-DF2": -0.08, "r²SCAN+rVV10": -0.17, "optB88-vdW": 0.02, "RPBE": 0.2, "range": "0.37 eV, 315% of their mean size (0.19 eV without RPBE)", "signs": "differ, but only by RPBE's"}, "rates": {"about": "By transition-state theory, at kT/h over the highest in free energy of the top and the two sides, with no tunnelling, diffusion or count of equivalent paths. Where two fragments meet, a constant is per site, and is to be multiplied by both coverages. The adsorbate's atoms vibrate harmonically on a rigid slab, with imaginary modes and those under 50 cm⁻¹ raised to that, which understates the entropy of what is loosely bound.", "°C": [200, 300, 400], "forward": {"rev-vdW-DF2_zero_point_change_to_the_top_eV": -0.15, "rev-vdW-DF2_prefactor_over_the_top_at_300_°C_per_s": "1.4e+12", "log10_rate_constant_per_s": {"rev-vdW-DF2": [4.8, 6.2, 7.1], "r²SCAN+rVV10": [5.2, 6.5, 7.3], "optB88-vdW": [3.7, 5.2, 6.3], "RPBE": [2.8, 4.4, 5.6], "range": [2.4, 2.1, 1.7], "range_without_RPBE": [1.5, 1.3, 1.0]}}, "backward": {"rev-vdW-DF2_zero_point_change_to_the_top_eV": -0.02, "rev-vdW-DF2_prefactor_over_the_top_at_300_°C_per_s": "7.1e+12", "log10_rate_constant_per_s": {"rev-vdW-DF2": [3.3, 5.0, 6.2], "r²SCAN+rVV10": [2.7, 4.5, 5.8], "optB88-vdW": [3.2, 4.9, 6.1], "RPBE": [4.1, 5.7, 6.8], "range": [1.4, 1.2, 1.0], "range_without_RPBE": [0.6, 0.5, 0.4]}}}, "in_rev-vdW-DF2": {"apart": {"CH3NC(CH3)O*": "N to 1 Ir; O to 1 Ir", "CH3C(O)NCH2*": "C to 1 Ir; N to 2 Ir; O to 1 Ir", "H*": "H to 1 Ir"}, "along_the_path": {"before": {"eV_against_the_top_on_the_structures_mesh": -0.82, "parting_C1–H2_Å": 1.1, "bonded": "N to 1 Ir; O to 1 Ir"}, "top": {"eV_against_the_top_on_the_structures_mesh": 0.0, "parting_C1–H2_Å": 1.49, "bonded": "C to 1 Ir; H to 1 Ir; N to 1 Ir; O to 1 Ir"}, "after": {"eV_against_the_top_on_the_structures_mesh": -0.7, "parting_C1–H2_Å": 2.5, "bonded": "C to 1 Ir; H to 2 Ir; N to 1 Ir; O to 1 Ir"}}, "at_the_top": {"bonds_to_the_slab_Å": {"C1–Ir(s)": [2.36], "H2–Ir(s)": [1.65], "N5–Ir(s)": [2.05], "O11–Ir(s)": [2.12]}, "own_bonds_Å": {"C1–N5": 1.43, "N5–C6": 1.34, "C6–C7": 1.5, "C6–O11": 1.28}, "bader_charge_e": -0.31, "bader_charges_e": {"C1": 0.27, "N5": -1.08, "C6": 1.27, "C7": 0.02, "O11": -1.06}, "work_function_eV": {"clean": 5.75, "with_it": 4.45}, "d_band_centre_of_the_bonded_atoms_when_clean_eV": -2.13, "largest_move_of_a_slab_atom_Å": 0.16, "wavenumbers_cm-1": "753i 68 122 141 160 184 269 284 310 368 494 547 604 605 788 870 992 1006 1086 1131 1186 1342 1379 1390 1403 1435 1450 2001 2943 2949 3017 3022 3064", "structure_Å": "C1 0.00 0.00 2.32; H2 1.11 -0.78 1.69; H3 -0.93 -0.56 2.45; H4 0.65 -0.12 3.21; N5 -0.20 1.37 1.97; C6 0.31 2.40 2.66; C7 0.79 2.24 4.07; H8 0.15 1.57 4.65; H9 0.82 3.23 4.54; H10 1.82 1.83 4.06; O11 0.41 3.58 2.16; Ir(s) 0.50 -0.82 0.16; Ir(s) -0.86 1.56 0.04; Ir(s) 0.50 3.91 0.07"}}, "run_times": ["a search for a fragment's poses with the learned potential PET-MAD (107 atoms): 972 s on 16 vCPUs (Intel Xeon).", "a search for a step's saddles with the learned potential PET-MAD (107 atoms): 1,044 s on 16 vCPUs (Intel Xeon).", "rev-vdW-DF2 search for a saddle and its ends in our DFT code, with the learned potential PET-MAD choosing the steps, 2 runs (107 atoms): 1,050 to 1,202 s each on 16 vCPUs (AMD EPYC).", "rev-vdW-DF2 relaxation of a slab in our DFT code (96 atoms): 58 s on 16 vCPUs (AMD EPYC).", "rev-vdW-DF2 single point on a slab in our DFT code, with a search for lower electronic states, 3 runs (96 to 107 atoms): 37 to 527 s each on 16 vCPUs (AMD EPYC).", "r²SCAN+rVV10 single point on a slab in our DFT code, with a search for lower electronic states, 2 runs (96 to 107 atoms): 255 to 276 s each on 16 vCPUs (AMD EPYC).", "optB88-vdW single point on a slab in our DFT code, with a search for lower electronic states, 2 runs (96 to 107 atoms): 70 to 112 s each on 16 vCPUs (AMD EPYC).", "RPBE single point on a slab in our DFT code, with a search for lower electronic states, 2 runs (96 to 107 atoms): 52 to 137 s each on 16 vCPUs (AMD EPYC, Intel Xeon).", "searches for saddles and their ends with a learned potential, and not DFT (107 atoms): 8 s on one shared H100.", "rev-vdW-DF2 force constants of an adsorbate by finite differences in our DFT code, 2 runs (107 atoms): 922 to 1,345 s each on 16 vCPUs (Intel Xeon)."]}